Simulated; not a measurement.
{"formula": "W2RhIr", "space_group": "Pmm2", "property": "Mössbauer parameters", "of": {"nucleus": "193Ir"}, "method": {"name": "r²SCAN", "program": "dft", "known_error": "These runs use's own PAW data, which differ from the ground state's."}, "notes": ["Spin–orbit coupling is left out, which can move the gradients at and beside W and Ir. In our tests it moved some heavy elements' by next to nothing, and Bi's in Bi₂Se₃ by over half."], "values": {"sites": {"Ir": {"isomer_shift_mm_per_s": 1.05, "quadrupole_splitting_mm_per_s": -0.93, "Vzz_1e21_V_per_m2": -6.0, "asymmetry": 0.24, "Vzz_axis": "along b"}}}, "structure": {"cell": {"a": 2.756, "b": 4.445, "c": 4.817}, "sites": [["W", "1a", 0, 0, 0], ["W", "1b", 0, 0.5, 0.3459], ["Rh", "1c", 0.5, 0, 0.495], ["Ir", "1d", 0.5, 0.5, 0.8469]], "relaxed_in": "r²SCAN", "starting_structure": "a calculated one from the Open Quantum Materials Database"}, "ground_state": {"method": "r²SCAN", "program": "dft", "energy_above_hull_meV_per_atom": 24, "magnetic_order": "none"}, "notes_on_the_results": {"notes": ["The parameters are for atoms at rest. Velocities are for the γ ray of 73 keV. The splitting has the sign of eQVzz, for the ground level's tabulated quadrupole moment Q of +751 mb (Stone, IAEA, INDC(NDS)-0833, 2021).", "By Löwdin's projections in the DFT code, Ir's d orbitals hold 7.85 electrons, and dxy + dx²−y² − (dxz + dyz)/2 − dz² is 0.00, with z along the axis of Vzz. These counts move charge from anions to cations, so they compare only between sites with like neighbours, and to about 0.03 electron. A positive imbalance makes Vzz more positive, but uneven p orbitals, which aren't counted, often outweigh it.", "The isomer shift is against Ir metal, from the density at the nucleus by a straight line that is fitted to the measured shifts of 7 sites. So few sites make the known error itself unsure, and five of them are complex ions, which we calculated in salts of our own choice."]}, "run_times": {"this_property": ["r²SCAN single point with electric field gradients (4 atoms, 16,704 k-points): 51 s on 16 vCPUs (Intel Xeon).", "r²SCAN single point with electric field gradients on a coarser k-mesh as a check (4 atoms, 6,552 k-points): 2.9 min on 4 vCPUs (Intel Xeon).", "r²SCAN single point (4 atoms, 3,520 k-points): 56 s on 4 vCPUs (AMD EPYC).", "Together these used 29 vCPU-minutes."]}}